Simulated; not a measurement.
{"formula": "Al2SiO5", "space_group": "Pnma", "property": "orbital make-up of the electronic states", "method": {"name": "r²SCAN, with Löwdin's projections of the states", "program": "our DFT code", "known_error": "In our tests on 61 crystals, our DFT code and VASP agreed within 0.05 eV on a centre and 1 point on a share nine times in ten, but another choice of orbitals often changes a share by 10 to 60% of itself, and typically moves a centre by 0.1 eV, or by 0.3 for an early metal's d and 0.7 for a metal's p."}, "notes": ["Our DFT code projects the states on free atoms' orbitals, made orthogonal by Löwdin's method, and our own script averages over energy, so counts and shares are approximate.", "A shell's centre is the mean energy of the middle 80% of its filled states, over all its element's atoms, and its marks are the means around their 10% and 90% points. Its count includes its share of the bonds, so a formally empty shell has one too.", "What a shell has below the lowest energy that is counted, as in the 2s bands of N, O and F, is left out, so its count can be short.", "Energies are from the valence-band top, and states are counted down to −12 eV. A shell may have gaps between its marks, so its centre is a mean and needn't be a level. Weight in a distant band can pull a mark far out, and the centre too.", "The shares of the highest filled and the lowest empty state are means over any states that are degenerate with them. Those within 0.3 eV can differ, since a flatter band nearby can outweigh that state.", "The remaining notes are on the crystal's structure and ground state.", "The gap in r²SCAN is typically 20 to 30% too narrow, by our tests."], "caution": "Some of these results are doubtful; see the notes after them.", "structure": {"cell": {"a": 7.68, "b": 5.766, "c": 7.5}, "sites": [["Al", "4a", 0, 0, 0], ["Al", "4c", 0.1548, 0.25, 0.3574], ["Si", "4c", 0.3403, 0.25, 0.8464], ["O", "4c", 0.0018, 0.25, 0.5231], ["O", "4c", 0.0665, 0.25, 0.143], ["O", "4c", 0.4091, 0.25, 0.6399], ["O", "8d", 0.2227, 0.0142, 0.8743]], "relaxed_in": "r²SCAN", "starting_structure": "a measured one from the Crystallography Open Database"}, "values": {"filled_shells": {"Al 3p": {"electrons_per_atom": 0.7, "centre_eV": -3.92, "lower_mark_eV": -6.2, "upper_mark_eV": -1.7}, "Si 3p": {"electrons_per_atom": 0.9, "centre_eV": -4.6, "lower_mark_eV": -6.1, "upper_mark_eV": -2.0}, "O 2p": {"electrons_per_atom": 5.2, "centre_eV": -2.86, "lower_mark_eV": -6.1, "upper_mark_eV": -0.5}}, "shares_within_0.3_eV_of_the_valence_band_top_percent": {"O 2p": 97, "Al 3p": 1, "Si 3p": 1, "the rest": 1}, "shares_within_0.3_eV_of_the_conduction_band_bottom_percent": {"Al 3p": 5, "O 2p": 2, "Si 3p": 1, "the rest": 92}, "shares_of_the_highest_filled_state_percent": {"O 2p": 98, "the rest": 1}, "shares_of_the_lowest_empty_state_percent": {"O 2p": 1, "the rest": 99}}, "ground_state": {"method": "r²SCAN", "program": "our DFT code", "energy_above_hull_meV_per_atom": 0, "magnetic_order": "none"}, "notes_on_the_results": {"notes": ["The rest of the states lies in shells that aren't named, such as most elements' outer s, or in no orbital, as between the atoms. At the conduction-band bottom it is so large that the named shells are a poor description."]}, "run_times": {"this_property": ["Our DFT code, r²SCAN single point with density of states (32 atoms, 80 k-points, 640-point k-mesh for the density of states): 33 s on 16 vCPUs (AMD EPYC)."]}}